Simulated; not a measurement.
{"formula": "HfZrAl2", "space_group": "P4/mmm", "property": "plasma frequency and Fermi velocity", "method": {"name": "r²SCAN", "program": "The DFT code and BoltzTraP2 26.3.1", "known_error": "In our tests on 28 metals, its plasma frequencies missed the measured ones by 13% in the median and were mostly too high, most of all in the magnets Fe and FeSn, at 1.7 and 2.6 times the measured."}, "notes": ["BoltzTraP2 interpolated the bands from 266 irreducible k-points. The sums over the Fermi surface are at 300 K, without spin–orbit coupling. The plasma frequency is Drude's, unscreened. All electrons are taken to have one mean free path λ, which isn't calculated. Correlations that make electrons heavier are left out."], "values": {"plasma_frequency_eV": 5.39, "rms_fermi_velocity_1e5_m_per_s": 5.65, "resistivity_times_mean_free_path_1e-16_ohm_m2": 10.1, "lowest_plasma_frequency_eV": 4.61, "highest_plasma_frequency_eV": 5.74, "resistivity_times_mean_free_path_along_best_axis_1e-16_ohm_m2": 8.84, "resistivity_times_mean_free_path_along_worst_axis_1e-16_ohm_m2": 13.8}, "structure": {"cell": {"a": 3.011, "c": 8.343}, "sites": [["Hf", "1a", 0, 0, 0], ["Zr", "1b", 0, 0, 0.5], ["Al", "2h", 0.5, 0.5, 0.2469]], "relaxed_in": "r²SCAN", "starting_structure": "a calculated one from the Alexandria database"}, "ground_state": {"method": "r²SCAN", "program": "dft", "energy_above_hull_meV_per_atom": 83, "magnetic_order": "none"}, "notes_on_the_results": {"notes": ["The plasma frequency is 5.74 eV in the ab plane and 4.61 along c, with a root mean square of 5.39. On their own k-mesh, these sums have 0.66 states per eV and atom at the Fermi level.", "The resistivity times λ is 8.84 × 10⁻¹⁶ Ω m² in the ab plane and 13.8 along c, with a harmonic mean of 10.1.", "The remaining notes are on the crystal's structure and ground state.", "Another structure of this formula, one from Alexandria in space group Amm2, lies 50 meV per atom below the crystal."]}, "run_times": {"this_property": ["r²SCAN single point with band energies, 3 runs (4 atoms, 588 k-points): from 9 s (bands at 105 k-points) to 12 s (bands at 320 k-points) on 4 vCPUs (Intel Xeon), summing to 32 s.", "BoltzTraP2, band interpolation and Boltzmann transport, 2 runs (4 atoms): 9 s (5 bands, 105 irreducible k-points) and 13 s (6 bands, 266 irreducible k-points) on 4 vCPUs (AMD EPYC).", "Together these used 3.6 vCPU-minutes."]}}